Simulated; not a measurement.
{"formula": "PdCu5Zn2", "space_group": "Pbam", "property": "orbital make-up of the electronic states", "method": {"name": "r²SCAN, with Löwdin's projections of the states", "program": "our DFT code", "known_error": "In our tests on 61 crystals, our DFT code and VASP agreed within 0.05 eV on a centre and 1 point on a share nine times in ten, but another choice of orbitals often changes a share by 10 to 60% of itself, and typically moves a centre by 0.1 eV, or by 0.3 for an early metal's d and 0.7 for a metal's p."}, "notes": ["Our DFT code projects the states on free atoms' orbitals, made orthogonal by Löwdin's method, and our own script averages over energy, so counts and shares are approximate.", "A shell's centre is the mean energy of the middle 80% of its filled states, over all its element's atoms, and its marks are the means around their 10% and 90% points. Its count includes its share of the bonds, so a formally empty shell has one too.", "In our tests against measurement (in arXiv:1505.05245 and arXiv:2007.11150), r²SCAN put the d states of Zn and Cd 1.6 to 3.2 eV too high.", "Energies are from the Fermi level, and states are counted down to −12 eV, or −17 for Zn 3d. A shell may have gaps between its marks, so its centre is a mean and needn't be a level. Weight in a distant band can pull a mark far out, and the centre too.", "Densities of states are of both spins, and are converged to about 5%, except beside narrow peaks and in dips. Those at the Fermi level are averaged over about 0.1 eV, so beside a steep edge they take in its tail."], "caution": "Some of these results are doubtful; see the notes after them.", "values": {"filled_shells": {"Pd 4d": {"electrons_per_atom": 9.5, "centre_eV": -3.41, "lower_mark_eV": -5.5, "upper_mark_eV": -1.7}, "Cu 3d": {"electrons_per_atom": 9.8, "centre_eV": -3.12, "lower_mark_eV": -4.5, "upper_mark_eV": -2.0}, "Zn 3d": {"electrons_per_atom": 10.0, "centre_eV": -7.63, "lower_mark_eV": -7.8, "upper_mark_eV": -6.9}}, "states_at_the_fermi_level_per_eV_per_atom": 0.31, "mean_states_per_eV_per_atom_in_ranges_from_the_fermi_level": {"−1.5 to 0 eV": 0.31, "−0.3 to 0 eV": 0.31, "0 to 0.3 eV": 0.28, "0 to 1.5 eV": 0.27}, "shares_at_the_fermi_level_percent": {"Cu 3d": 23, "Pd 4d": 9, "the rest": 68}, "states_at_the_fermi_level_per_eV_per_atom_of_its_element": {"Pd 4d": 0.21, "Cu 3d": 0.11, "Zn 3d": 0.006}}, "structure": {"cell": {"a": 5.204, "b": 10.377, "c": 3.663}, "sites": [["Pd", "2a", 0, 0, 0], ["Cu", "2c", 0, 0.5, 0], ["Cu", "4g", 0.009, 0.255, 0], ["Cu", "4h", 0.2395, 0.63, 0.5], ["Zn", "4h", 0.2454, 0.8747, 0.5]], "relaxed_in": "r²SCAN", "starting_structure": "a calculated one from the Alexandria database"}, "ground_state": {"method": "r²SCAN", "program": "our DFT code", "energy_above_hull_meV_per_atom": 26, "magnetic_order": "none"}, "notes_on_the_results": {"notes": ["Within 1.5 eV of the Fermi level the density of states, per eV and atom and averaged over about 0.1 eV, is highest (0.74) at the lower end of that range. Within 1.5 eV of the Fermi level it is lowest (0.21) at −0.65 eV.", "The rest of the states lies in shells that aren't named, such as most elements' outer s, or in no orbital, as between the atoms. At the Fermi level it is so large that the named shells are a poor description. Most metals' empty p shells aren't projected on, so their neighbours' counts and shares take in part of that weight."]}, "run_times": {"this_property": ["Our DFT code, r²SCAN single point with density of states (16 atoms, 280 k-points, 1,638-point k-mesh for the density of states): 84 s on 16 vCPUs (Intel Xeon)."]}}